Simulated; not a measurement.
{"formula": "ZnMnInS4", "space_group": "Imma", "property": "electric field gradients and quadrupole couplings", "method": {"name": "r²SCAN", "program": "dft", "known_error": "In our tests on 74 crystals, none a known magnet or with a U, 83 quadrupole couplings lay typically 10% from the measured ones, but small ones can be far off, and in four salts with nearly degenerate d orbitals Fe's Mössbauer splittings were mostly 1.6 to 3 times too large."}, "notes": ["The gradients are for atoms at rest. Vzz is the tensor's principal value of largest size. A coupling is the size of eQVzz/h, for the isotope's tabulated quadrupole moment Q (Stone, IAEA, INDC(NDS)-0833, 2021). A site's number counts its element's sites in the structure's order.", "Spin–orbit coupling is left out, which can move the gradients at and beside In. In our tests it moved some heavy elements' by next to nothing, and Bi's in Bi₂Se₃ by over half.", "The gradients are those of the magnetic state, whose order, uneven filling of the orbitals or slight distortion can give a site a gradient or an asymmetry that the structure's symmetry forbids. Where it makes a site's atoms differ, the largest is given. An NQR line leaves out the hyperfine field of that order, which would split it.", "The remaining notes are on the crystal's structure and ground state.", "Without a U, r²SCAN can turn an insulating sulfide or selenide with moments into a metal, as r²SCAN did GaV₄S₈ in our tests, though most such metals had no gap in HSE06 either.", "r²SCAN can give a metal moments that are too large, or that the real one lacks, and can choose the wrong order."], "caution": "Some of these results are doubtful; see the notes after them.", "structure": {"cell": {"a": 7.364, "b": 7.462, "c": 10.196}, "sites": [["Zn", "4e", 0, 0.25, 0.626], ["Mn", "4c", 0.25, 0.25, 0.25], ["In", "4a", 0, 0, 0], ["S", "8h", 0, 0.0193, 0.2535], ["S", "8i", 0.2449, 0.25, 0.0135]], "relaxed_in": "r²SCAN", "starting_structure": "a calculated one from the Alexandria database"}, "values": {"sites": {"Zn": {"Vzz_1e21_V_per_m2": -1.31, "asymmetry": 0.52, "isotope": "67Zn", "quadrupole_coupling_size_MHz": 3.86, "highest_NQR_line_MHz": 1.11}, "Mn": {"Vzz_1e21_V_per_m2": 1.03, "asymmetry": 0.22, "isotope": "55Mn", "quadrupole_coupling_size_MHz": 8.24, "highest_NQR_line_MHz": 2.45}, "In": {"Vzz_1e21_V_per_m2": -1.74, "asymmetry": 0.03, "Vzz_axis": "at 14° to its shortest bond (to S)", "isotope": "115In", "quadrupole_coupling_size_MHz": 32.4, "highest_NQR_line_MHz": 5.41}, "S1": {"Vzz_1e21_V_per_m2": -2.62, "asymmetry": 0.87, "isotope": "33S", "quadrupole_coupling_size_MHz": 4.39, "highest_NQR_line_MHz": 2.46}, "S2": {"Vzz_1e21_V_per_m2": 3.2, "asymmetry": 0.96, "isotope": "33S", "quadrupole_coupling_size_MHz": 5.36, "highest_NQR_line_MHz": 3.06}}}, "ground_state": {"method": "r²SCAN", "program": "dft", "energy_above_hull_meV_per_atom": 51, "magnetic_order": "ferromagnetic"}, "notes_on_the_results": {"notes": ["Among the atoms of In, Vzz lies along 2 different directions.", "By Löwdin's projections, In's p orbital along the axis of Vzz holds 0.55 electrons, and the two across it 0.53 each on average. These counts move charge from anions to cations, so they compare only between sites with like neighbours, and to about 0.03 electron. In our tests an imbalance of under 0.2 electron followed the gradient poorly.", "At Zn, Mn, S1 and S2, a coarser mesh of k-points may change the gradient by up to a quarter, or by 0.04 × 10²¹ V/m² where it is small.", "Where the asymmetry is near 1, Vzz's sign and axis say little."]}, "run_times": {"this_property": ["r²SCAN single point with electric field gradients, 2 runs (14 atoms, spin-polarised): 31 s (7×7×7 k-mesh) and 66 s (9×9×9 k-mesh) on 16 vCPUs (AMD EPYC).", "r²SCAN single point (14 atoms, 384 k-points, spin-polarised): 36 s on 16 vCPUs (AMD EPYC).", "Together these used 35 vCPU-minutes."]}}